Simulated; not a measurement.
{"film": "hydrogenated amorphous carbon (a-C:H) with 36% H", "gas": "N₂", "method": "Plane-wave PAW DFT in VASP 6.6.1, at Γ, in fixed periodic cells with one neutral molecule or atom of the gas. The learned potential PET-MAD-S 1.6, with D3, proposed the sites and paths, and chose the optimiser's steps. Any structure here was then relaxed on r²SCAN+rVV10's own forces, with a cutoff of 400 eV and VASP's standard PAW datasets for most non-metals. Those settings also gave the vibrations, and leave multiple bonds such as N₂'s about 1% too long. Energies are single points at those structures, with more accurate datasets and a cutoff of 600 eV, in r²SCAN+rVV10, rev-vdW-DF2, PBE0-D3(BJ) and r²SCAN. The last lacks long-range dispersion, and any of them may prefer another site or path than the first's. Spin is assumed to be absent. Energies have no zero-point or thermal term, unless they say so.", "cells": "The film is modelled by 5 periodic cells, with no surface, which were chosen from 12 for a low energy and a wide gap. Each was built from chosen groups, with no dangling bond, by Wooten, Winer and Weaire's bond switching on our own rough springs, at a chosen 1.75 g/cm³, so its chemistry is assumed, and a deposited film has more defects. The learned potential PET-MAD-S 1.6 then relaxed each, with or without a brief anneal, and kept whichever of 20 or more local disturbances lowered it, and r²SCAN+rVV10 relaxed it to zero stress. This case tried 5 of them, with their atoms relaxed again in VASP.", "check_against_measurements": "This case has no verdict of its own. r²SCAN+rVV10's medians, with zero-point energy, were compared with measurements by marks that were set beforehand. For He, Ne, H₂, O₂, Ar and N₂ in plain, melt-quenched amorphous SiO₂ they're 0.07 eV from silica glass's heats of solution on average, and five bind too strongly. That passes the mark of 0.1 eV, but is 64% of their mean size, so it shows little more than that they're small. SiO₂ of ordinary density that was built by bond switching does the same.", "known_errors": "These are in r²SCAN+rVV10, with percentages of the values' mean size. A case's cells scatter by 0.12 eV (33%) on average, as a standard deviation, so a median of five is itself rough. In cells of 22 films, nearly all of light elements, eight k-points, relaxing at the final settings, or single points in a second code (our DFT code) each moved the value by at most 0.006 eV (under 2%) on average, as did eight copies of the cell with one molecule, in the learned potential. A harder search from another seed found a site more than 0.05 eV lower in 1 of 30 cells, by 0.38 eV (57% of that one).", "film_alone": {"atoms_in_a_cell": {"C": 96, "H": 54}, "density_g_per_cm3": 1.79, "median_gap_at_Γ_eV": {"r²SCAN+rVV10": 2.04, "rev-vdW-DF2": 1.89, "PBE0-D3(BJ)": 3.52, "r²SCAN": 2.05}}, "definitions": "A cell's energy of solution is that of moving one molecule or atom from the vacuum to the lowest site found in that cell, and is negative where it binds. The gas has to stay whole, with no new covalent bond, though it may bind to a metal's ion, and H₂O, NH₃, HF and H₂ to any cation. The potential relaxed it from dozens of starts in each cell, and r²SCAN+rVV10 from the lowest few of those. A real film also has rare sites that cells so small lack, which could hold the first of a gas more tightly. The gas's vibrations are harmonic, with the film held. One whose force constant is negative or under 0.05 eV/Å² is listed as soft, and is raised to that wherever it's used. The film's strain energy is that of its atoms as they stand, with the gas taken away, minus the relaxed film's. Two of the film's atoms count as bonded up to 0.33 Å beyond their covalent radii's sum, but not a metal to a metal, Si or Ge, nor two cations that only share an edge. A bond is listed as broken or made only if their distance also changes by more than 0.5 Å.", "cells_with_a_value": 5, "doubts": ["Some of these results are doubtful; see the notes after them."], "free_gas_in_r²SCAN+rVV10": {"bonds_Å": [1.111], "wavenumbers_per_cm": [2500]}, "median_energy_of_solution_eV": {"r²SCAN+rVV10": -0.3, "rev-vdW-DF2": -0.29, "PBE0-D3(BJ)": -0.26, "r²SCAN": -0.04}, "methods_with_dispersion_agree": {"on_the_sign": true, "spread_eV": 0.04, "as_a_percent_of_r²SCAN+rVV10's": 13}, "r²SCAN+rVV10's_median_with_the_gas's_zero-point_energy_eV": -0.28, "by_cell": {"cell 1": {"energy_above_the_free_gas_eV": {"r²SCAN+rVV10": -0.13, "rev-vdW-DF2": -0.05, "PBE0-D3(BJ)": -0.06, "r²SCAN": 0.16}, "r²SCAN+rVV10": {"zero-point_energy_above_the_free_gas's_eV": 0.04, "gas's_wavenumbers_per_cm": [60, 110, 130, 160, 180, 2470], "gas's_bonds_Å": [1.113], "nearest_contacts_Å": "N···H 2.41, N···H 2.45, N···H 2.55, N···H 2.59, N···H 2.60, N···H 2.60", "gas's_Bader_charge": -0.05, "from_its_centre_to_the_untouched_film's_nearest_atom_Å": 2.33, "film's_largest_move_Å": "H 0.19", "film's_strain_energy_eV": 0.03, "film's_bonds_changed": "none", "gas's_atoms_from_its_centre_Å": "N 0.18 0.52 -0.11; N -0.18 -0.52 0.11", "film's_atoms_within_4_Å_of_that_centre": "H -1.82 1.04 -1.35; H 0.28 -0.70 -2.44; H 1.71 -1.62 1.22; H 1.80 0.06 -2.09; H -0.34 1.05 -2.55; H -2.01 1.98 0.61; H -0.05 2.00 2.18; H -2.31 -1.56 -1.29; H 1.91 2.07 1.29; C 0.24 0.07 3.11; C 1.31 -0.66 -2.76; H -0.43 -3.00 0.82; C -0.38 1.23 2.87; H -1.28 -1.17 -2.63; H -1.02 -1.87 2.37; C 2.20 -1.21 2.09; C -2.87 0.81 -1.45; C 1.60 -0.39 2.95; H 3.02 1.87 -0.06; C -2.31 -1.41 -2.38; H 2.49 -2.64 -0.18; C -3.08 1.75 0.84; C -3.00 0.74 1.94; C -3.22 -0.58 1.95; C 2.74 2.54 0.77; C 1.94 -2.00 -2.65; C -0.46 1.56 -3.51; C -3.66 1.22 -0.45"}}, "cell 2": {"energy_above_the_free_gas_eV": {"r²SCAN+rVV10": -0.33, "rev-vdW-DF2": -0.29, "PBE0-D3(BJ)": -0.26, "r²SCAN": -0.05}, "r²SCAN+rVV10": {"zero-point_energy_above_the_free_gas's_eV": 0.03, "gas's_wavenumbers_per_cm": [40, 70, 90, 110, 130, 2470], "gas's_bonds_Å": [1.114], "nearest_contacts_Å": "N···H 2.53, N···H 2.60, N···H 2.70, N···H 2.85, N···H 2.85, N···H 2.95", "gas's_Bader_charge": -0.04, "from_its_centre_to_the_untouched_film's_nearest_atom_Å": 2.67, "film's_largest_move_Å": "H 0.03", "film's_strain_energy_eV": 0.0, "film's_bonds_changed": "none", "gas's_atoms_from_its_centre_Å": "N 0.05 0.28 0.48; N -0.05 -0.28 -0.48", "film's_atoms_within_4_Å_of_that_centre": "H 0.40 -2.63 0.35; H 0.22 1.97 -1.94; H -1.10 2.58 0.08; H 2.00 -1.83 0.75; H -2.83 0.37 -0.61; H 2.69 0.93 -0.70; H 1.56 2.83 -0.12; C 0.91 -1.83 2.62; H 1.65 -0.95 -2.80; C -2.96 -1.77 -0.16; H -2.06 1.31 -2.44; C -3.45 -0.34 -0.03; C -2.49 -2.19 1.09; C 2.08 -2.17 1.78; H -1.01 -3.18 -1.11; H -0.62 0.25 3.49; C -3.27 -0.05 1.47; C -2.70 -1.25 2.04; H 2.52 0.21 2.66; C -0.26 -2.47 2.74; C 0.19 -3.67 0.57; C -1.22 3.59 -0.35; C 0.15 2.98 -2.37; C 3.55 0.73 -1.34; H 1.61 0.61 -3.61"}}, "cell 3": {"energy_above_the_free_gas_eV": {"r²SCAN+rVV10": -0.3, "rev-vdW-DF2": -0.29, "PBE0-D3(BJ)": -0.28, "r²SCAN": -0.04}, "r²SCAN+rVV10": {"zero-point_energy_above_the_free_gas's_eV": 0.02, "gas's_wavenumbers_per_cm": ["soft", 40, 70, 100, 120, 2480], "gas's_bonds_Å": [1.113], "nearest_contacts_Å": "N···H 2.62, N···H 2.63, N···H 2.64, N···H 2.70, N···H 2.78, N···H 2.86", "gas's_Bader_charge": -0.02, "from_its_centre_to_the_untouched_film's_nearest_atom_Å": 2.69, "film's_largest_move_Å": "H 0.09", "film's_strain_energy_eV": 0.0, "film's_bonds_changed": "none", "gas's_atoms_from_its_centre_Å": "N -0.40 0.12 0.37; N 0.40 -0.12 -0.37", "film's_atoms_within_4_Å_of_that_centre": "H 0.84 2.33 1.12; H -1.79 1.33 -1.83; H -0.20 0.35 -2.88; H 1.31 -2.58 -0.39; H 2.64 -1.01 1.19; H -2.10 2.29 -0.02; H -1.74 -1.34 2.21; H -1.23 -2.62 1.14; H -0.79 -0.44 3.32; C -1.80 -2.41 2.06; H 2.91 2.19 -0.62; C 0.02 1.24 -3.48; H 1.65 2.13 -2.57; C 1.58 2.99 1.57; H -2.55 0.63 2.67; H 2.49 -0.14 -2.80; H 0.48 -1.52 -3.40; C 1.60 -3.41 0.28; C 2.73 -1.85 1.89; C 1.77 -2.93 1.68; H -3.00 1.90 1.46; H -2.93 -2.20 -1.16; H 3.23 1.66 1.31; H -0.06 3.37 -1.95; C -2.72 1.59 -2.35; H 2.77 0.40 2.76"}}, "cell 4": {"energy_above_the_free_gas_eV": {"r²SCAN+rVV10": 0.23, "rev-vdW-DF2": 0.26, "PBE0-D3(BJ)": 0.34, "r²SCAN": 0.57}, "r²SCAN+rVV10": {"zero-point_energy_above_the_free_gas's_eV": 0.05, "gas's_wavenumbers_per_cm": [80, 170, 190, 220, 270, 2410], "gas's_bonds_Å": [1.117], "nearest_contacts_Å": "N···H 2.16, N···H 2.24, N···H 2.39, N···C 2.72, N···C 2.77, N···H 2.78", "gas's_Bader_charge": -0.1, "from_its_centre_to_the_untouched_film's_nearest_atom_Å": 2.15, "film's_largest_move_Å": "H 0.27", "film's_strain_energy_eV": 0.1, "film's_bonds_changed": "none", "gas's_atoms_from_its_centre_Å": "N -0.04 0.32 -0.45; N 0.04 -0.32 0.45", "film's_atoms_within_4_Å_of_that_centre": "H -0.11 2.24 0.54; H 1.15 0.44 2.25; H -1.67 0.46 1.92; C 2.40 1.58 -0.07; C -2.32 -0.72 -1.66; C -2.78 -0.89 -0.40; C 1.09 -2.53 -1.04; C 0.00 -2.93 -0.35; C 2.86 0.52 0.96; C 3.02 -0.65 -0.01; C -1.38 -2.73 -0.79; C 0.91 -1.93 -2.39; H 0.31 1.98 2.53; C 0.50 3.14 0.59; C 2.73 1.19 -1.34; C 2.22 0.31 2.37; H 0.13 -0.87 3.18; C 3.07 -0.22 -1.29; C -1.65 -2.00 -2.14; C -2.56 -2.26 0.12; H -2.35 -2.28 1.19; C -0.36 -1.89 -2.95; C -2.62 0.90 2.24; C 2.02 2.94 0.33; C -2.88 0.53 -2.19; C -3.77 0.18 -0.04; H 0.38 3.57 1.58; C 0.90 -1.59 3.48; C 2.36 -3.14 -0.44; C 3.35 -2.08 0.24"}}, "cell 5": {"energy_above_the_free_gas_eV": {"r²SCAN+rVV10": -0.35, "rev-vdW-DF2": -0.35, "PBE0-D3(BJ)": -0.32, "r²SCAN": -0.08}, "r²SCAN+rVV10": {"zero-point_energy_above_the_free_gas's_eV": 0.02, "gas's_wavenumbers_per_cm": [30, 50, 70, 80, 90, 2480], "gas's_bonds_Å": [1.113], "nearest_contacts_Å": "N···H 2.62, N···H 2.68, N···H 2.75, N···H 2.76, N···H 2.86, N···H 2.95", "gas's_Bader_charge": -0.02, "from_its_centre_to_the_untouched_film's_nearest_atom_Å": 2.86, "film's_largest_move_Å": "H 0.01", "film's_strain_energy_eV": 0.0, "film's_bonds_changed": "none", "gas's_atoms_from_its_centre_Å": "N -0.07 0.41 0.37; N 0.07 -0.41 -0.37", "film's_atoms_within_4_Å_of_that_centre": "H -0.47 -2.48 1.38; H -0.59 -0.48 2.84; H -0.57 -0.37 -2.91; H 0.95 0.87 -2.77; H -1.76 1.79 -1.80; H 1.92 2.19 1.03; H 2.71 0.33 -1.48; H -2.68 1.89 0.22; H 1.14 0.70 3.09; H 0.48 -3.41 -0.43; H -1.65 2.06 2.38; H -0.45 1.28 3.50; H -1.87 -3.30 0.21; C 2.54 -0.86 2.71; C -0.11 -3.16 2.16; C 1.81 1.50 -3.03; H -1.51 -3.08 -1.81; C -0.60 -1.15 3.71; C 3.06 0.95 -2.31; C -2.77 2.83 -0.33; H -3.96 -0.51 -0.03; C -1.23 -0.63 -3.75"}}}, "notes_on_the_results": {"doubts": ["The gas broke up or bonded to the film in 20 of the learned potential's 952 relaxations to a site. Those runs are left out. Many starts force it into tight places, so that share isn't a likelihood. Such a reaction could hold it more tightly, or carry it through in another form."]}, "run_times": ["r²SCAN+rVV10 relaxation and vibrations of the free gas, in VASP (2 atoms): 443 s on 16 vCPUs (Intel Xeon).", "single points in r²SCAN+rVV10, then rev-vdW-DF2, then r²SCAN, then PBE0-D3(BJ), in VASP, 16 runs (2 to 152 atoms): 156 to 1,348 s each on 16 vCPUs (AMD EPYC, Intel Xeon).", "r²SCAN+rVV10 relaxation of the film alone, in VASP, 9 runs (150 atoms): 154 to 452 s each on 16 vCPUs (AMD EPYC).", "the search for sites and paths with the learned potential PET-MAD-S 1.6, 5 runs (152 atoms): 4,203 to 7,188 s each on 16 vCPUs (AMD EPYC, Intel Xeon).", "r²SCAN+rVV10 relaxation of the gas at a site, in VASP, 12 runs (152 atoms): 212 to 831 s each on 16 vCPUs (AMD EPYC, Intel Xeon).", "r²SCAN+rVV10 search for the saddle at a top, in VASP, 11 runs (152 atoms): 347 to 1,676 s each on 16 vCPUs (AMD EPYC).", "r²SCAN+rVV10 relaxations from both sides of the highest top, in VASP, 5 runs (152 atoms): 1,304 to 1,961 s each on 16 vCPUs (AMD EPYC, Intel Xeon).", "single points in r²SCAN+rVV10, in VASP, 10 runs (150 atoms): 140 to 362 s each on 16 vCPUs (AMD EPYC, Intel Xeon).", "r²SCAN+rVV10 vibrations of the gas in the held film, in VASP, 10 runs (152 atoms): 478 to 1,021 s each on 16 vCPUs (AMD EPYC, Intel Xeon)."]}